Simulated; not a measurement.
{"formula": "Ta3Zn3C", "space_group": "Fd-3m", "property": "orbital make-up of the electronic states", "method": {"name": "r²SCAN, with Löwdin's projections of the states", "program": "our DFT code", "known_error": "In our tests on 61 crystals, our DFT code and VASP agreed within 0.05 eV on a centre and 1 point on a share nine times in ten, but another choice of orbitals often changes a share by 10 to 60% of itself, and typically moves a centre by 0.1 eV, or by 0.3 for an early metal's d and 0.7 for a metal's p."}, "notes": ["Our DFT code projects the states on free atoms' orbitals, made orthogonal by Löwdin's method, and our own script averages over energy, so counts and shares are approximate.", "A shell's centre is the mean energy of the middle 80% of its filled states, over all its element's atoms, and its marks are the means around their 10% and 90% points. Its count includes its share of the bonds, so a formally empty shell has one too.", "In our tests against measurement (in arXiv:1505.05245 and arXiv:2007.11150), r²SCAN put the d states of Zn and Cd 1.6 to 3.2 eV too high.", "Energies are from the Fermi level, and states are counted down to −17 eV. A shell may have gaps between its marks, so its centre is a mean and needn't be a level. Weight in a distant band can pull a mark far out, and the centre too.", "Densities of states are of both spins, and are converged to about 5%, except beside narrow peaks and in dips. Those at the Fermi level are averaged over about 0.1 eV, so beside a steep edge they take in its tail.", "The rest of the states lies in shells that aren't named, such as most elements' outer s, or in no orbital, as between the atoms. Most metals' empty p shells aren't projected on, so their neighbours' counts and shares take in part of that weight.", "These states are calculated without spin–orbit coupling, which would split Ta 5d."], "values": {"filled_shells": {"Ta 5d": {"electrons_per_atom": 4.2, "centre_eV": -2.77, "lower_mark_eV": -7.1, "upper_mark_eV": -0.7}, "Zn 3d": {"electrons_per_atom": 9.9, "centre_eV": -7.61, "lower_mark_eV": -8.2, "upper_mark_eV": -7.0}, "C 2p": {"electrons_per_atom": 3.3, "centre_eV": -4.8, "lower_mark_eV": -6.7, "upper_mark_eV": -2.9}}, "states_at_the_fermi_level_per_eV_per_atom": 0.32, "mean_states_per_eV_per_atom_in_ranges_from_the_fermi_level": {"−1.5 to 0 eV": 0.49, "−0.3 to 0 eV": 0.27, "0 to 0.3 eV": 0.37, "0 to 1.5 eV": 0.31}, "shares_at_the_fermi_level_percent": {"Ta 5d": 77, "C 2p": 3, "Zn 3d": 2, "the rest": 18}, "states_at_the_fermi_level_per_eV_per_atom_of_its_element": {"Ta 5d": 0.57, "Zn 3d": 0.012, "C 2p": 0.074}}, "structure": {"origin_choice": 2, "cell": {"a": 11.661}, "sites": [["Ta", "48f", 0.4446, 0.125, 0.125], ["Zn", "16c", 0, 0, 0], ["Zn", "32e", 0.2069, 0.2069, 0.2069], ["C", "16d", 0.5, 0.5, 0.5]], "relaxed_in": "r²SCAN", "starting_structure": "a calculated one from the Alexandria database"}, "ground_state": {"method": "r²SCAN", "program": "our DFT code", "energy_above_hull_meV_per_atom": 0, "magnetic_order": "none"}, "notes_on_the_results": {"notes": ["Within 1.5 eV of the Fermi level the density of states, per eV and atom and averaged over about 0.1 eV, is highest (0.79) at −0.95 eV. It stays above half of that from −1.18 to −0.43 eV. Within 1.5 eV of the Fermi level it is lowest (0.21) at +0.60 eV."]}, "run_times": {"this_property": ["Our DFT code, r²SCAN single point with density of states (28 atoms, 6×6×6 k-mesh, 10×10×10 k-mesh for the density of states): 23 s on 16 vCPUs (AMD EPYC)."]}}